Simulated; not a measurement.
{"material": "amorphous SiO₂/largely crystalline HfO₂ with an oxide layer of 75% Nb and 25% B", "family": "dipole layers between amorphous silica and largely crystalline hafnia", "design": {"dopant": "Nb", "codopant": "B", "share": 25}, "added_cations_1e14_per_cm2": {"B": 1.81, "Nb": 5.44}, "method": "Learned potentials made this structure. NEP89 quenched the two films, and PET-MAD relaxed them, and then, with every mass set to 25 u, melted the middle of the stack at 5000 K, held it at 3200 K for 4.5 ps, cooled it to 1400 K in 9 ps and then to 100 K, and relaxed it. r²SCAN at 500 eV (PAW, Γ point, dipole correction) then relaxed it for up to 12 steps, towards 0.12 eV/Å. Atoms tagged 0 stayed where the potentials put them, and those tagged 2 moved as one body. The undoped stacks' and crystalline oxides' values were calculated beforehand in the DFT code, with the same PAW files. A threshold shift is the vacuum step of a blank, which is the same stack with a layer of HfO₂, less this stack's.", "check_against_measurements": "This method missed its check: for six elements, differences between mean shifts were 0.32 V off, where 0.25 was allowed and predicting no change gives 0.44. That supports a large change's direction, and not its size. The other quantities are unchecked. No measured shift was compared for B. No measured shift was compared for Nb.", "limits": "There is no silicon channel, gate metal or fixed charge, and the layer was put at the interface by hand. The potentials have no explicit long-range electrostatics. PET-MAD's energies favour large dipoles more than r²SCAN's do, so it probably exaggerates differences between layers. The slab's free faces can set its gap. The melt's height is fixed by an assumed volume for each oxide, which the added thickness mostly repeats.", "note": "This is one small glass. Its step scatters from glass to glass by 0.6 to 1.2 V, depending on the layer, so only the mean of many is a prediction. A state's shares are as the DFT code divides it among the atoms, and another division would give other shares.", "zero_of_the_shifts": "The blank only adds HfO₂ to HfO₂, which should shift nothing, yet its vacuum step lies 0.26 ± 0.05 V from that of the stack with no layer, for an unknown cause. So the zero of these shifts is unsure by about that much, and those from the blank were mostly more negative than the measured ones. This layer's mean shift is negative from the blank and positive from the stack with no layer, so the calculation doesn't show which way it moves a threshold.", "threshold_shift_of_all_cells_V": {"mean": -0.247, "standard_error": 0.063, "cells": 122, "mean_from_the_stack_with_no_layer": 0.011}, "r2SCAN": {"vacuum_step_hafnia_less_silica_eV": -0.735, "slab_gap_eV": 3.058, "highest_filled_state_shares": {"O": 0.95, "Si": 0.0, "Hf": 0.05, "Nb": 0.0, "B": 0.0}, "lowest_empty_state_shares": {"O": 0.32, "Si": 0.01, "Hf": 0.01, "Nb": 0.65, "B": 0.01}, "threshold_shift_V": -0.272, "largest_force_left_eV_per_angstrom": 0.098, "dopants": {"B": {"effective_coordination_number": 2.99, "oxygen_bond_angstrom": 1.374, "share_of_its_oxygens_on_Si": 0.2, "share_of_its_oxygens_on_Hf": 0.2}, "Nb": {"effective_coordination_number": 4.77, "oxygen_bond_angstrom": 1.92, "share_of_its_oxygens_on_Si": 0.33, "share_of_its_oxygens_on_Hf": 0.5}}, "Si_O_Si_bridges": 43, "oxygens_on_one_Si": 11, "O_O_bonds": 0}, "structure_from_the_learned_potentials": {"cell_angstrom": [10.5, 10.5, 30.0], "elements": "O Si O Si O O O O O O Si O Si O O O O Si O Si O O O Si O O Si O O O O Si Si Si O O Si O Si O O O O O O O Si Si Si O Si O Si Si O Si O O O O Si O Si Si O O O O O O Si O O Hf O O Hf Hf Hf Hf O Hf O O Hf O Hf Hf Hf Hf O Hf O O O Hf O O Hf Hf O O O O O O O O O O O Hf Hf O O O O O Hf O Hf Hf O Hf Hf O O O Hf O O O O O O O Hf O O O O O O O O O Nb Nb O O O B O O O Nb O Nb O O O O O O Nb O B Nb O O", "tags": "01110011101001001010010001100110000011100011000111010000011110111111101121121222211212222111122112211222212212121121222121121112222112111112121111111111111111111111111111", "positions_angstrom": [[3.092, 1.121, 7.858], [7.698, 10.224, 10.948], [5.349, 5.92, 10.0], [3.84, 1.347, 14.06], [2.183, 6.984, 6.067], [3.866, 6.94, 8.107], [2.298, 2.025, 9.999], [7.145, 9.09, 9.887], [3.452, 1.393, 12.489], [9.058, 6.115, 8.776], [0.059, 0.462, 10.805], [5.565, 9.463, 7.7], [1.804, 0.98, 8.824], [0.307, 4.944, 10.336], [3.583, 2.873, 6.044], [0.832, 9.074, 6.705], [7.425, 1.182, 10.255], [8.568, 6.41, 7.266], [1.227, 10.285, 9.86], [7.041, 9.083, 8.261], [3.903, 4.361, 8.341], [10.336, 7.174, 10.928], [1.005, 6.893, 8.378], [4.42, 4.039, 6.827], [9.868, 6.897, 6.376], [5.071, 7.344, 12.292], [0.119, 1.726, 16.818], [9.535, 0.22, 5.697], [8.294, 2.97, 8.327], [6.996, 10.137, 12.399], [3.525, 6.844, 14.976], [8.001, 0.454, 6.23], [0.483, 0.132, 6.432], [3.167, 1.306, 6.253], [6.786, 10.088, 5.492], [8.024, 4.979, 6.643], [2.741, 4.991, 11.84], [10.474, 6.928, 18.306], [8.053, 4.446, 12.215], [7.524, 7.674, 7.508], [7.779, 2.079, 6.051], [0.487, 0.898, 7.879], [5.183, 9.365, 14.039], [9.462, 5.152, 12.657], [7.997, 10.326, 7.759], [5.934, 3.531, 7.033], [3.774, 6.914, 6.463], [8.452, 2.385, 9.837], [2.2, 1.981, 11.629], [9.308, 10.017, 11.179], [7.532, 3.424, 6.975], [4.312, 4.947, 12.292], [3.947, 5.738, 9.214], [5.308, 9.598, 6.103], [4.627, 8.132, 5.751], [0.841, 7.464, 6.855], [4.285, 0.281, 5.685], [8.204, 3.589, 10.877], [3.353, 2.538, 15.028], [9.927, 1.777, 10.058], [6.575, 10.37, 13.962], [4.343, 5.45, 5.999], [10.474, 6.33, 9.505], [5.456, 5.934, 11.61], [6.971, 5.594, 11.951], [1.578, 5.888, 12.576], [2.127, 3.528, 12.039], [2.815, 5.661, 10.346], [5.502, 1.235, 14.141], [1.712, 0.873, 5.62], [0.163, 5.782, 11.773], [7.469, 3.524, 13.415], [3.726, 3.094, 22.501], [6.54, 8.256, 19.29], [10.438, 5.01, 16.863], [8.926, 8.34, 24.456], [1.332, 8.328, 19.168], [10.223, 3.089, 24.084], [2.312, 8.342, 22.983], [4.975, 3.09, 24.086], [6.446, 10.09, 22.694], [6.61, 1.444, 19.118], [5.166, 4.851, 20.492], [8.975, 6.589, 22.498], [9.271, 10.125, 20.374], [8.926, 1.342, 24.456], [10.223, 6.589, 24.084], [10.224, 10.088, 24.085], [7.56, 1.34, 22.98], [3.975, 3.022, 16.898], [2.518, 8.306, 20.832], [3.888, 3.183, 20.342], [3.039, 0.03, 14.74], [8.975, 10.088, 22.498], [3.677, 8.342, 24.459], [6.649, 4.843, 19.107], [7.529, 8.584, 17.436], [3.676, 4.846, 24.46], [2.31, 4.843, 22.984], [3.858, 6.496, 20.404], [7.344, 9.268, 15.093], [0.867, 4.84, 24.506], [3.676, 1.343, 24.458], [8.926, 4.841, 24.457], [1.198, 6.592, 22.695], [3.586, 4.992, 16.894], [8.977, 3.09, 22.497], [6.12, 8.339, 24.504], [7.82, 1.312, 20.818], [6.448, 3.089, 22.695], [8.571, 3.786, 15.887], [4.974, 10.089, 24.085], [1.418, 1.237, 19.277], [5.038, 8.25, 20.675], [6.119, 1.339, 24.507], [2.775, 2.739, 18.656], [1.197, 3.09, 22.697], [1.198, 10.092, 22.696], [7.561, 4.84, 22.98], [4.37, 0.862, 17.01], [2.31, 1.341, 22.984], [9.362, 6.398, 20.402], [6.965, 1.392, 16.918], [7.56, 8.34, 22.981], [4.123, 10.116, 20.434], [2.68, 4.831, 20.863], [5.1, 1.467, 20.523], [3.726, 10.091, 22.5], [4.974, 6.589, 24.084], [6.447, 6.589, 22.693], [3.726, 6.592, 22.5], [5.313, 3.174, 18.562], [8.198, 0.074, 18.659], [0.868, 8.34, 24.508], [10.42, 1.383, 20.687], [2.629, 1.341, 20.886], [9.259, 3.09, 20.365], [5.648, 10.058, 19.002], [10.347, 4.722, 20.22], [0.868, 1.339, 24.508], [10.359, 2.29, 18.307], [6.119, 4.838, 24.506], [7.853, 4.772, 20.88], [2.778, 10.082, 18.885], [5.192, 6.655, 18.661], [6.924, 5.526, 17.067], [7.362, 7.015, 16.191], [7.163, 2.75, 15.097], [7.827, 3.174, 18.927], [0.276, 10.038, 18.918], [9.741, 0.456, 16.331], [9.899, 3.988, 16.145], [7.79, 0.967, 14.598], [0.24, 2.947, 15.784], [9.275, 6.927, 16.217], [3.804, 6.799, 17.043], [5.688, 3.466, 15.824], [7.982, 10.368, 16.608], [7.792, 8.611, 20.8], [7.81, 6.569, 19.169], [6.696, 6.598, 14.451], [10.346, 8.197, 20.56], [2.615, 8.451, 16.853], [5.374, 7.721, 16.342], [2.982, 10.3, 16.592], [0.886, 1.106, 12.062], [10.079, 6.307, 17.154], [5.045, 7.546, 14.199], [1.593, 1.033, 16.993], [2.716, 6.815, 18.711]]}, "structure_after_r2SCAN": {"cell_angstrom": [10.5, 10.5, 30.0], "elements": "O Si O Si O O O O O O Si O Si O O O O Si O Si O O O Si O O Si O O O O Si Si Si O O Si O Si O O O O O O O Si Si Si O Si O Si Si O Si O O O O Si O Si Si O O O O O O Si O O Hf O O Hf Hf Hf Hf O Hf O O Hf O Hf Hf Hf Hf O Hf O O O Hf O O Hf Hf O O O O O O O O O O O Hf Hf O O O O O Hf O Hf Hf O Hf Hf O O O Hf O O O O O O O Hf O O O O O O O O O Nb Nb O O O B O O O Nb O Nb O O O O O O Nb O B Nb O O", "tags": "01110011101001001010010001100110000011100011000111010000011110111111101121121222211212222111122112211222212212121121222121121112222112111112121111111111111111111111111111", "positions_angstrom": [[3.092, 1.121, 7.858], [7.751, 10.266, 10.912], [5.344, 5.912, 9.998], [3.987, 1.537, 14.013], [2.183, 6.984, 6.067], [3.866, 6.94, 8.107], [2.308, 2.038, 9.988], [7.16, 9.12, 9.884], [3.554, 1.538, 12.446], [9.058, 6.115, 8.776], [0.109, 0.496, 10.814], [5.565, 9.463, 7.7], [1.804, 0.98, 8.824], [0.308, 4.989, 10.355], [3.583, 2.873, 6.044], [0.832, 9.074, 6.705], [7.474, 1.224, 10.237], [8.568, 6.41, 7.266], [1.255, 10.294, 9.857], [7.041, 9.083, 8.261], [3.903, 4.361, 8.341], [10.343, 7.236, 10.899], [1.005, 6.893, 8.378], [4.42, 4.039, 6.827], [9.868, 6.897, 6.376], [5.044, 7.421, 12.228], [0.319, 1.998, 16.751], [9.535, 0.22, 5.697], [8.294, 2.97, 8.327], [7.102, 10.228, 12.376], [3.582, 7.042, 14.96], [8.001, 0.454, 6.23], [0.483, 0.132, 6.432], [3.167, 1.306, 6.253], [6.786, 10.088, 5.492], [8.024, 4.979, 6.643], [2.727, 5.037, 11.848], [10.647, 7.257, 18.146], [8.07, 4.526, 12.17], [7.524, 7.674, 7.508], [7.779, 2.079, 6.051], [0.487, 0.898, 7.879], [5.308, 9.53, 13.984], [9.446, 5.268, 12.644], [7.997, 10.326, 7.759], [5.934, 3.531, 7.033], [3.774, 6.914, 6.463], [8.497, 2.43, 9.84], [2.242, 2.037, 11.621], [9.358, 10.039, 11.129], [7.532, 3.424, 6.975], [4.292, 5.011, 12.316], [3.947, 5.738, 9.214], [5.308, 9.598, 6.103], [4.627, 8.132, 5.751], [0.841, 7.464, 6.855], [4.285, 0.281, 5.685], [8.25, 3.665, 10.839], [3.531, 2.759, 14.953], [9.976, 1.825, 10.082], [6.708, 10.512, 13.929], [4.343, 5.45, 5.999], [10.468, 6.352, 9.502], [5.432, 5.983, 11.609], [6.947, 5.633, 11.931], [1.576, 5.954, 12.572], [2.091, 3.581, 12.026], [2.812, 5.675, 10.341], [5.649, 1.401, 14.1], [1.712, 0.873, 5.62], [0.165, 5.864, 11.77], [7.545, 3.581, 13.364], [4.021, 3.36, 22.425], [6.779, 8.517, 19.237], [10.484, 5.293, 16.784], [9.221, 8.606, 24.379], [1.571, 8.589, 19.068], [10.518, 3.355, 24.007], [2.607, 8.608, 22.906], [5.27, 3.356, 24.009], [6.742, 10.356, 22.617], [6.849, 1.698, 19.056], [5.43, 5.128, 20.374], [9.27, 6.855, 22.422], [9.532, 10.393, 20.297], [9.221, 1.608, 24.379], [10.518, 6.855, 24.007], [10.519, 10.355, 24.008], [7.855, 1.606, 22.904], [4.143, 3.246, 16.838], [2.783, 8.594, 20.738], [4.157, 3.451, 20.266], [3.201, 0.236, 14.717], [9.27, 10.354, 22.422], [3.972, 8.609, 24.383], [6.897, 5.096, 18.993], [7.688, 8.813, 17.347], [3.972, 5.112, 24.383], [2.606, 5.109, 22.908], [4.103, 6.767, 20.326], [7.488, 9.418, 15.051], [1.162, 5.106, 24.43], [3.972, 1.609, 24.382], [9.222, 5.107, 24.38], [1.493, 6.858, 22.618], [3.797, 5.218, 16.877], [9.272, 3.356, 22.421], [6.415, 8.605, 24.427], [8.095, 1.568, 20.728], [6.743, 3.355, 22.618], [8.693, 3.947, 15.835], [5.269, 10.355, 24.008], [1.659, 1.52, 19.223], [5.299, 8.51, 20.624], [6.414, 1.605, 24.43], [2.988, 3.019, 18.614], [1.492, 3.356, 22.62], [1.493, 10.358, 22.619], [7.856, 5.106, 22.904], [4.578, 1.094, 16.943], [2.605, 1.607, 22.908], [9.6, 6.665, 20.32], [7.153, 1.588, 16.857], [7.855, 8.606, 22.904], [4.369, 10.379, 20.361], [2.959, 5.091, 20.798], [5.367, 1.732, 20.466], [4.021, 10.357, 22.424], [5.269, 6.855, 24.008], [6.742, 6.855, 22.617], [4.021, 6.859, 22.423], [5.532, 3.403, 18.476], [8.436, 0.291, 18.566], [1.164, 8.606, 24.431], [10.68, 1.663, 20.625], [2.897, 1.595, 20.81], [9.511, 3.368, 20.276], [5.883, 10.321, 18.947], [10.6, 5.003, 20.122], [1.164, 1.605, 24.431], [10.559, 2.556, 18.242], [6.414, 5.105, 24.429], [8.121, 5.022, 20.791], [3.02, 10.371, 18.803], [5.384, 6.955, 18.569], [7.159, 5.852, 16.974], [7.535, 7.311, 16.012], [7.296, 2.891, 15.081], [8.055, 3.428, 18.839], [0.528, 10.318, 18.854], [9.951, 0.714, 16.264], [10.01, 4.233, 16.087], [7.936, 1.086, 14.565], [0.402, 3.23, 15.725], [9.453, 7.257, 16.039], [3.964, 7.029, 16.993], [5.851, 3.676, 15.784], [8.2, 10.576, 16.54], [8.063, 8.878, 20.724], [8.016, 6.831, 19.128], [6.764, 6.822, 14.326], [10.607, 8.45, 20.465], [2.764, 8.701, 16.868], [5.498, 7.945, 16.226], [3.167, 10.542, 16.576], [0.96, 1.117, 12.065], [10.212, 6.627, 17.014], [5.087, 7.72, 14.122], [1.816, 1.35, 16.922], [2.894, 7.016, 18.676]]}, "run_times": ["melt and quench of 2 cells with the learned potential PET-MAD, 64 runs (170 atoms): 2,084 to 5,626 s each on 4 vCPUs (AMD EPYC, Intel Xeon).", "r²SCAN relaxation, 126 runs (170 atoms): 123 to 1,141 s each on 16 vCPUs (AMD EPYC, Intel Xeon).", "HSE06 single point, 4 runs (170 atoms): 560 to 1,243 s each on 16 vCPUs (Intel Xeon)."]}